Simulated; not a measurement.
{"step": "SiH2Cl* → SiHCl* + H*", "face": "Mo(111)", "about": "Part of a network of reactions for the thermal atomic layer deposition of Mo on itself. The slab was cut from the crystal at rev-vdW-DF2's lattice (a = 3.149 Å), and is 9.7 Å thick, with its lowest 50% of atoms held. In rev-vdW-DF2 its surface energy is 8% above that of the lowest face that was tried, (110). In rev-vdW-DF2's tests of this slab with Cl, CO and an adatom, a finer k-mesh than the energies' moved an energy of adsorption by up to 0.03 eV (1.5%), a wider cell (where the site was the same) by 0.010 eV (0.6%), and more held layers by 0.06 eV (3.7%), where the percentages are of those energies' mean size.", "method": "Plane-wave PAW DFT in our DFT code. rev-vdW-DF2 made the structures and vibrations, from starts that learned potentials proposed, and r²SCAN+rVV10, optB88-vdW and RPBE are single points on those structures. optB88-vdW is close kin to rev-vdW-DF2, so their agreement shows little, and RPBE has no dispersion, so it binds large fragments too weakly. A star marks what is adsorbed. Each fragment is alone in its cell on a clean face, where a film that grows is crowded and rough. Energies are electronic, with no zero-point energy unless they say so. The slab is Mo84, with its lowest 42 atoms held, in a cell of 1.20 nm² by 25 Å, with a dipole correction. Its k-mesh is 2×2 shifted for structures and 3×3 shifted for energies, which are extrapolated from a Gaussian smearing of 0.2 eV. Each energy had a search for lower electronic states. rev-vdW-DF2's also tested for a magnet, and the other methods have spin only where it found one. Wavenumbers are with the slab held still, so by the reduced mass the stretch of a bond to one of its atoms is too low, by up to about half where that atom is much the lighter. Reactants and products are each at their lowest found, and apart, from runs that aren't among those timed here. Atoms count as bonded within 1.22 times the sum of their covalent radii plus 0.1 Å, and hollows of different stacking aren't told apart.", "search": "The learned potential PET-MAD began 18 scans and 40 guesses with the bonds half made, and refined the lowest, which it also tried at 24 other places. Another learned potential climbed from 32 copies of the lowest tops. DFT tried 2 of the lowest paths, and a lower one may exist. Moves between sites and conformers are taken to be faster than the step. One calculator jumped between all these structures, which is the likely cause of any warning on its trajectory's energy.", "known_errors": ["Against 15 barriers of small molecules on Ru, Rh, Ir and NiAl, derived from measurements (three are those of functionals that match molecular beams, one of them RPBE), the mean absolute error was 0.41 eV (46% of the mean size) in rev-vdW-DF2, 0.50 (55%) in r²SCAN+rVV10, 0.35 (39%) in optB88-vdW and 0.16 (18%) in RPBE. On average rev-vdW-DF2 put the 7 from the gas 0.56 eV (77%) too low, the 5 splittings on the surface 0.29 eV (31%) too low and the 3 recombinations 0.28 eV (22%) too high. In rev-vdW-DF2, 29 differences between them of over 0.2 eV (0.87 on average) were 58% off, and 86% had the right sign. So rev-vdW-DF2 missed our pass mark (0.2 eV and 25%, with differences under 50% off and 85% right in sign). RPBE met it. Trends between faces are barely tested. No measured case had a halogen, a precursor or a large ligand, or was on Mo or a silicide.", "A random 162 steps were searched again on PET-MAD alone, about three times as hard and from another seed. In rev-vdW-DF2 its top was over 0.1 eV lower (about 14% of a typical barrier) in 24, and that much higher in 11. Only 10 of the lower ones were converged saddles that lead to the products, and those were at most 0.5 eV lower.", "As a test of the program alone, VASP made r²SCAN+rVV10 single points on the same structures for 1099 steps of smaller fragments without spin. Its barriers differed from our DFT code's by a mean 0.004 eV (0.6% of their mean size), and by at most 0.03."], "outcome": "On the lowest proposed path DFT couldn't converge this step's saddle, so the barrier is only an estimate, which may be too high or too low. The top is no stationary point: DFT relaxed it with its reacting coordinates held where PET-MAD's path was highest, and with springs on any other bond within the adsorbate that was about to part. ", "in_rev-vdW-DF2": {"apart": {"SiH2Cl*": "Si to 7 Mo; H to 1 Mo (×2); Cl to 1 Mo", "H*": "H to 2 Mo"}, "at_the_top": {"bonds_to_the_slab_Å": {"Si1–Mo(s)": [2.47, 2.56, 2.7, 2.78, 2.94, 2.95, 3.11], "H2–Mo(s)": [1.99], "H3–Mo(s)": [1.88], "Cl4–Mo(s)": [2.43]}, "own_bonds_Å": {"Si1–H2": 1.61, "Si1–H3": 1.75, "Si1–Cl4": 2.59}, "bader_charge_e": -0.98, "bader_charges_e": {"Si1": 0.72, "H2": -0.6, "H3": -0.51, "Cl4": -0.59}, "work_function_eV": {"clean": 4.27, "with_it": 4.57}, "d_band_centre_of_the_bonded_atoms_when_clean_eV": -0.17, "largest_move_of_a_slab_atom_Å": 0.19, "wavenumbers_cm-1": "526i 49i 61 181 228 251 314 591 946 1035 1384 1483"}}, "notes": ["SiHCl* has no energy, as it relaxed to SiH* + Cl*.", "Past the top further bonds part, to give SiH* + Cl* + H*, so the path doesn't end at the equation's products, and any backward rate follows only from detailed balance."], "run_times": ["a search for a fragment's poses with the learned potential PET-MAD (88 atoms): 208 s on 16 vCPUs (AMD EPYC).", "a search for a step's saddles with the learned potential PET-MAD (88 atoms): 1,585 s on 16 vCPUs (Intel Xeon).", "rev-vdW-DF2 search for a saddle and its ends in our DFT code, with the learned potential PET-MAD choosing the steps (88 atoms): 8,059 s on 16 vCPUs (Intel Xeon).", "rev-vdW-DF2 relaxation of a slab in our DFT code (84 atoms): 71 s on 16 vCPUs (Intel Xeon).", "rev-vdW-DF2 single point on a slab in our DFT code, with a search for lower electronic states, 3 runs (84 to 88 atoms): 55 to 929 s each on 16 vCPUs (AMD EPYC, Intel Xeon).", "r²SCAN+rVV10 single point on a slab in our DFT code, with a search for lower electronic states, 2 runs (84 to 88 atoms): 183 to 314 s each on 16 vCPUs (AMD EPYC).", "optB88-vdW single point on a slab in our DFT code, with a search for lower electronic states, 2 runs (84 to 88 atoms): 81 to 177 s each on 16 vCPUs (Intel Xeon).", "RPBE single point on a slab in our DFT code, with a search for lower electronic states, 2 runs (84 to 88 atoms): 168 to 208 s each on 16 vCPUs (Intel Xeon).", "searches for saddles and their ends with a learned potential, and not DFT (88 atoms): 22 s on one shared H100.", "rev-vdW-DF2 force constants of an adsorbate by finite differences in our DFT code (88 atoms): 521 s on 16 vCPUs (AMD EPYC)."]}